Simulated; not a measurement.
{"material": "Pt2CuAl", "space_group": "P4/mmm (123)", "method": "Plane-wave PAW DFT in our DFT code, on a perfect, fully ordered crystal, which may really be disordered, or stable only at another pressure or temperature. The main method, r²SCAN, relaxed it at 0 K within its space group, and searched its primitive cell for a lower electronic or magnetic state. Its Fermi surface is in r²SCAN, PBEsol, LAK (the meta-GGA of Lebeda, Aschebrock and Kümmel), HSE06 and r²SCAN with spin–orbit coupling, all from that structure and any moments, with no further search. Spin–orbit coupling is left out unless it's named. The interpolated bands were cut into sheets at a row of energies, for a thermal mean at 295 K, and Chambers's formula was summed over the electrons' semiclassical orbits on them, without magnetic breakdown. Except in any section on phonons, the scattering isn't calculated. Every state is assumed to have either the same mean free path λ or the same relaxation time, whose size then cancels from the weak-field Hall coefficient.", "definitions": "The Hall tensor R is that of E = (R B) × J, and is negative for electrons. Its mean is a third of its trace. The Hall density is 1/|eR|, from that mean, and counts the carriers only for a single round pocket. ρλ is the resistivity times an equal path, and its mean is that of the mean conductivity. The Hall mobility is the size of the mean R over the mean resistivity, so in an anisotropic metal it mixes directions. It's left out where the anisotropy is extreme, or puts it above the mobility for every choice of axes. The ballistic conductance is per area of the named plane. x lies along a, y in the plane of a and b, and z at right angles to both.", "tests": "Our tests, as shares of a Hall tensor's largest component (or of 0.5e-10 m³/C, if that is more), for assumed scattering: in the main method, finer meshes and sheets moved about 4,000 metals' tensors at 0 K by a median 0.3%, about one in 100 by over 10%, and the worst by 56%. Our own sum over the triangles stands in for the orbits where the usual sheets failed, where ρλ differs over tenfold between directions, or where the tensors at 0 and 295 K lie very far apart. In PBEsol, VASP with BoltzTraP2 repeated 131 cells of up to 8 atoms within a median 2.5% for equal paths and 5% for equal times, though a tenth were over about 20% off, and the worst 73%. The finer settings moved the mean transverse magnetoresistance at 100 T nm by a median 0.3% of itself and up to 20%, where it's over 0.001%. HSE06's k-mesh is twice as coarse as the others', and neither it nor the phonons' meshes were tested.", "lab_check": "Our Hall coefficients missed their lab check, which was fixed beforehand for equal paths. In 15 nonmagnetic compounds at room temperature, two of them silicides and none an aluminide, the main method's differed from the measured ones by a median 59%, with one sign wrong, and 5 of 14 elements' signs were wrong too. For equal times the compounds' differed by 57%, with no sign wrong. With the phonons' own scattering they differed by 39%, with no sign wrong, in the 14 that gave a value. Most of the measurements are of films or were read off figures, and three doubtful ones were left out. Other studies of three of our worst misses, which we looked for only afterwards, differ from those used by up to tenfold and lie nearer to ours, so these figures may overstate our errors up to twofold.", "with_the_phonons'_scattering": {"method": "The linearised Boltzmann equation was solved at 295 K, at each functional's own 0 K lattice and without spin–orbit coupling, with harmonic phonons and their couplings from density-functional perturbation theory. It leaves out thermal expansion, anharmonicity, defects and all other scattering. The mean free path is ρλ over the resistivity, averaged over three axes.", "by_method": {"r²SCAN": {"Hall_coefficient_1e-10_m3_C": {"field along a": 4.18, "field along c": 10.4, "mean": 6.27}, "resistivity_uohm_cm": {"along a": 12.2, "along c": 9.05, "mean": 10.9}, "mean_free_path_nm": 18.7, "Hall_mobility_cm2_V_s": 58.0, "cell_lengths_A": [3.965, 3.965, 3.499]}, "PBEsol": {"Hall_coefficient_1e-10_m3_C": {"field along a": 3.77, "field along c": 11.7, "mean": 6.42}, "resistivity_uohm_cm": {"along a": 12.3, "along c": 9.86, "mean": 11.4}, "mean_free_path_nm": 18.7, "Hall_mobility_cm2_V_s": 57.0, "cell_lengths_A": [3.939, 3.939, 3.509]}, "RPBE": {"Hall_coefficient_1e-10_m3_C": {"field along a": 4.2, "field along c": 11.3, "mean": 6.57}, "resistivity_uohm_cm": {"along a": 14.3, "along c": 10.2, "mean": 12.6}, "mean_free_path_nm": 17.1, "Hall_mobility_cm2_V_s": 52.0, "cell_lengths_A": [4.02, 4.02, 3.565]}}, "the_resistivity's_lab_check": "This method missed its lab check. At room temperature the main method differed from the measured phonon-limited resistivities of 10 compounds by a factor of 1.6 on average (7 too low). Studies of one compound can differ by 70%. It differed from 16 less certain values, most of which include defects' resistance, by a factor of 1.9 on average (15 too low)."}, "Hall_coefficient_at_295_K_for_assumed_scattering_1e-10_m3_C": {"r²SCAN": {"equal_mean_free_paths": {"field along a": 3.45, "field along c": 9.46, "mean": 5.46}, "equal_relaxation_times": {"field along a": 3.3, "field along c": 9.32, "mean": 5.31}}, "PBEsol": {"equal_mean_free_paths": {"field along a": 3.98, "field along c": 10.3, "mean": 6.08}, "equal_relaxation_times": {"field along a": 3.4, "field along c": 10.1, "mean": 5.63}}, "LAK": {"equal_mean_free_paths": {"field along a": 3.41, "field along c": 9.26, "mean": 5.36}, "equal_relaxation_times": {"field along a": 3.27, "field along c": 9.69, "mean": 5.41}}, "HSE06": {"equal_mean_free_paths": {"field along a": 2.34, "field along c": 9.22, "mean": 4.63}, "equal_relaxation_times": {"field along a": 2.23, "field along c": 8.36, "mean": 4.28}}, "r²SCAN with spin–orbit coupling": {"equal_mean_free_paths": {"field along a": 3.63, "field along c": 9.41, "mean": 5.56}, "equal_relaxation_times": {"field along a": 4.12, "field along c": 9.69, "mean": 5.97}}}, "its_mean_for_equal_paths": {"sign": "All 5 methods with a value have it positive, though they share that assumption.", "range_across_methods_1e-10_m3_C": 1.45, "as_percent_of_their_mean_size": 27.0}, "from_that_mean": {"r²SCAN": {"sign": "as of holes", "Hall_density_1e22_per_cm3": 1.14, "Hall_density_per_atom": 0.157, "Hall_mobility_for_each_nm_of_path_cm2_V_s": 2.71}, "PBEsol": {"sign": "as of holes", "Hall_density_1e22_per_cm3": 1.03, "Hall_density_per_atom": 0.141, "Hall_mobility_for_each_nm_of_path_cm2_V_s": 2.86}, "LAK": {"sign": "as of holes", "Hall_density_1e22_per_cm3": 1.16, "Hall_density_per_atom": 0.16, "Hall_mobility_for_each_nm_of_path_cm2_V_s": 2.69}, "HSE06": {"sign": "as of holes", "Hall_density_1e22_per_cm3": 1.35, "Hall_density_per_atom": 0.185, "Hall_mobility_for_each_nm_of_path_cm2_V_s": 2.48}, "r²SCAN with spin–orbit coupling": {"sign": "as of holes", "Hall_density_1e22_per_cm3": 1.12, "Hall_density_per_atom": 0.154, "Hall_mobility_for_each_nm_of_path_cm2_V_s": 2.67}}, "by_band_in_r²SCAN_for_equal_paths": {"about": "The bands near the Fermi level, upwards in energy, but for those with next to no part. Two that a screw axis sticks together on a face of the zone count as one.", "bands": [{"percent_of_the_conductivity": 3.5, "part_of_the_mean_Hall_coefficient_1e-10_m3_C": 1.16}, {"percent_of_the_conductivity": 59.5, "part_of_the_mean_Hall_coefficient_1e-10_m3_C": 7.82}, {"percent_of_the_conductivity": 23.5, "part_of_the_mean_Hall_coefficient_1e-10_m3_C": -2.02}, {"percent_of_the_conductivity": 13.5, "part_of_the_mean_Hall_coefficient_1e-10_m3_C": -1.51}]}, "magnetoresistance": {"about": "The rise of the resistivity in a field, in % and to no finer than 0.001, for equal paths. It depends only on the field times the path. A mean is over fields and currents along x, y and z. These values have no lab check.", "transverse_mean": {"r²SCAN": {"100 T nm": 1.7, "1000 T nm": 58.0}, "PBEsol": {"100 T nm": 1.7, "1000 T nm": 58.0}, "LAK": {"100 T nm": 1.7, "1000 T nm": 58.0}, "HSE06": {"100 T nm": 1.8, "1000 T nm": 57.0}, "r²SCAN with spin–orbit coupling": {"100 T nm": 1.4, "1000 T nm": 56.0}}, "longitudinal_mean": {"r²SCAN": {"100 T nm": 0.81, "1000 T nm": 21.0}, "PBEsol": {"100 T nm": 0.8, "1000 T nm": 21.0}, "LAK": {"100 T nm": 0.86, "1000 T nm": 22.0}, "HSE06": {"100 T nm": 0.81, "1000 T nm": 21.0}, "r²SCAN with spin–orbit coupling": {"100 T nm": 0.64, "1000 T nm": 20.0}}, "in_r²SCAN_at_100_T_nm": {"field along x": {"current along x": 0.99, "current along y": 2.2, "current along z": 1.7}, "field along y": {"current along x": 2.2, "current along y": 0.99, "current along z": 1.7}, "field along z": {"current along x": 1.1, "current along y": 1.1, "current along z": 0.46}}}, "Fermi_surface": {"r²SCAN": {"rho_lambda_1e-16_ohm_m2": {"along a": 23.9, "along c": 15.3, "mean": 20.1}, "mean_speed_1e5_m_s": 7.81, "ballistic_conductance_1e15_S_m2": {"(001)": 0.43, "(100)": 0.339, "(110)": 0.331, "(101)": 0.405, "(111)": 0.382}}, "PBEsol": {"rho_lambda_1e-16_ohm_m2": {"along a": 25.0, "along c": 16.4, "mean": 21.3}, "mean_speed_1e5_m_s": 7.21, "ballistic_conductance_1e15_S_m2": {"(001)": 0.402, "(100)": 0.323, "(110)": 0.314, "(101)": 0.381, "(111)": 0.359}}, "LAK": {"rho_lambda_1e-16_ohm_m2": {"along a": 23.6, "along c": 15.2, "mean": 19.9}, "mean_speed_1e5_m_s": 7.79, "ballistic_conductance_1e15_S_m2": {"(001)": 0.433, "(100)": 0.343, "(110)": 0.333, "(101)": 0.408, "(111)": 0.385}}, "HSE06": {"rho_lambda_1e-16_ohm_m2": {"along a": 22.9, "along c": 13.6, "mean": 18.7}, "mean_speed_1e5_m_s": 9.45, "ballistic_conductance_1e15_S_m2": {"(001)": 0.476, "(100)": 0.356, "(110)": 0.348, "(101)": 0.441, "(111)": 0.415}}, "r²SCAN with spin–orbit coupling": {"rho_lambda_1e-16_ohm_m2": {"along a": 24.9, "along c": 15.7, "mean": 20.8}, "mean_speed_1e5_m_s": 7.21, "ballistic_conductance_1e15_S_m2": {"(001)": 0.413, "(100)": 0.328, "(110)": 0.315, "(101)": 0.394, "(111)": 0.366}}}, "at_0_K": {"Hall_coefficient_1e-10_m3_C": {"r²SCAN": {"equal_mean_free_paths": {"field along a": 3.52, "field along c": 9.46, "mean": 5.5}, "equal_relaxation_times": {"field along a": 3.32, "field along c": 9.39, "mean": 5.34}}}, "largest_change_of_a_component_with_finer_meshes_and_sheets_in_r²SCAN": {"equal_mean_free_paths": {"1e-10_m3_C": 0.02, "percent_of_the_largest_component": 0.2}, "equal_relaxation_times": {"1e-10_m3_C": 0.018, "percent_of_the_largest_component": 0.2}}}, "copper_calculated_likewise": {"Hall_coefficient_at_295_K_1e-10_m3_C": {"with_the_phonons'_scattering": {"r²SCAN": -0.399, "PBEsol": -0.389, "RPBE": -0.477}, "equal_mean_free_paths": {"r²SCAN": -0.357, "PBEsol": -0.358, "LAK": -0.35, "HSE06": -0.375}, "equal_relaxation_times": {"r²SCAN": -0.452, "PBEsol": -0.453, "LAK": -0.444, "HSE06": -0.472}}, "transverse_magnetoresistance_at_100_T_nm_percent": {"r²SCAN": 0.027, "PBEsol": 0.027, "LAK": 0.027, "HSE06": 0.028}}, "structure_in_r²SCAN": {"conventional_cell": {"lengths_A": [3.9654, 3.9654, 3.4994], "angles_deg": [90.0, 90.0, 90.0]}, "primitive_vectors_A": [[3.9654, 0.0, 0.0], [0.0, 3.9654, 0.0], [0.0, 0.0, 3.4994]], "fractional_sites": [["Pt", 0.0, 0.5, 0.5], ["Pt", 0.5, 0.0, 0.5], ["Cu", 0.0, 0.0, 0.0], ["Al", 0.5, 0.5, 0.0]]}, "run_times": ["r²SCAN relaxation of the crystal, with a search for lower electronic states, in our DFT code (4 atoms): 94 s on 32 vCPUs (Intel Xeon).", "r²SCAN Fermi sheets at 295 K, with their orbits in a magnetic field, in our DFT code (4 atoms): 408 s on 16 vCPUs (AMD EPYC).", "r²SCAN Fermi sheets at 0 K, with their orbits in a magnetic field, in our DFT code, 2 runs (4 atoms): 12 to 48 s each on 16 vCPUs (AMD EPYC 9R45, Intel Xeon).", "PBEsol Fermi sheets at 295 K, with their orbits in a magnetic field, in our DFT code (4 atoms): 200 s on 16 vCPUs (Intel Xeon).", "LAK Fermi sheets at 295 K, with their orbits in a magnetic field, in our DFT code (4 atoms): 125 s on 16 vCPUs (AMD EPYC).", "HSE06 Fermi sheets at 295 K, with their orbits in a magnetic field, in our DFT code (4 atoms): 261 s on 16 vCPUs (AMD EPYC 9755).", "r²SCAN with spin–orbit coupling Fermi sheets at 295 K, with their orbits in a magnetic field, in our DFT code (4 atoms): 140 s on 16 vCPUs (Intel Xeon).", "r²SCAN phonons and their Hall coefficient, in our DFT code (4 atoms): 2,268 s on 32 vCPUs (AMD EPYC 9755).", "PBEsol relaxation of the crystal, with a search for lower electronic states, in our DFT code (4 atoms): 25 s on 32 vCPUs (AMD EPYC).", "PBEsol phonons and their Hall coefficient, in our DFT code (4 atoms): 896 s on 32 vCPUs (Intel Xeon).", "RPBE relaxation of the crystal, with a search for lower electronic states, in our DFT code (4 atoms): 26 s on 32 vCPUs (AMD EPYC).", "RPBE phonons and their Hall coefficient, in our DFT code (4 atoms): 532 s on 32 vCPUs (AMD EPYC)."]}